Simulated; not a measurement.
{"formula": "Li2CuBr3", "space_group": "Imm2", "property": "band gap", "method": {"name": "HSE06, without phonons or spin–orbit coupling, but for the values that name the coupling", "program": "dft", "known_error": "In our tests on 80 compounds of Cu or Ag, HSE06 missed the measured gap by 0.35 eV on average, and was usually too narrow."}, "notes": ["The remaining notes are on the crystal's structure and ground state.", "r²SCAN binds monovalent Cu in halides too weakly against divalent Cu and the metal, by 0.3 to 0.5 eV for each Cu atom in our tests against measurement. So it makes the real CuCl, CuBr and CuI unstable, and halides with less Cu too stable."], "structure": {"cell": {"a": 4.091, "b": 12.259, "c": 5.764}, "sites": [["Li", "4d", 0, 0.3347, 0], ["Cu", "2a", 0, 0, -0.0001], ["Br", "2b", 0, 0.5, 0.7375], ["Br", "4d", 0, 0.1641, 0.754]], "relaxed_in": "r²SCAN", "starting_structure": "a calculated one from the Alexandria database"}, "values": {"band_gap_eV": 3.81, "gap_type": "direct", "valence_top_at": "Γ", "conduction_bottom_at": "Γ", "least_direct_gap_eV": 3.81, "band_gap_with_spin_orbit_eV": 3.8}, "ground_state": {"method": "r²SCAN", "program": "dft", "energy_above_hull_meV_per_atom": 23, "band_gap_eV": 2.5, "magnetic_order": "none"}, "notes_on_the_results": {"notes": ["The gap with spin–orbit coupling is HSE06's, less the 0.01 eV that the coupling takes from the gap in r²SCAN on this structure."]}, "run_times": {"this_property": ["HSE06 single point with band energies (6 atoms, 72 k-points, bands at 1 k-point): 8 s on 16 vCPUs (Intel Xeon).", "r²SCAN+SOC single point with band energies (6 atoms, 64 k-points, with a search for the band edges over many further k-points): 7 s on 16 vCPUs (AMD EPYC).", "Together these used 4.0 vCPU-minutes.", "Of these, the runs added for a study of the band edges with spin–orbit coupling (methods run: r²SCAN+SOC) used 1.9 vCPU-minutes.", "A calculation may also rest on runs that weren't added for it."]}}